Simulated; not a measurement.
{"formula": "FeC2O4·2H2O", "space_group": "C2/c", "property": "lattice thermal conductivity", "of": {"temperature_K": 600}, "method": {"name": "the phonons' Boltzmann equation with three-phonon, four-phonon and isotope scattering but none by spins, and wave-like tunnelling between branches, on forces from r²SCAN+U+rVV10", "program": "The DFT code, phono3py 4.13 and FourPhonon 1.3, with our own scripts for the force constants", "known_error": "In our tests near 300 K, some in PBEsol, crystals that were too anharmonic for this method or had imaginary modes came out at 0.3 to 4 times the measured value."}, "notes": ["An element's sites are numbered in the order in which the structure lists them.", "Wavevectors q are in the reciprocal axes of the conventional cell.", "The remaining notes are on the crystal's structure and ground state.", "In our tests on oxides, the gap in r²SCAN with a U missed measured ones by 0.5 eV on average, and was about as often too wide as too narrow.", "r²SCAN+U+rVV10 can choose the wrong magnetic order, or give one to a crystal that really has none."], "caution": "Some of these results are doubtful; see the notes after them.", "structure": {"cell": {"a": 11.07, "b": 5.585, "c": 9.292, "beta": 124.43}, "sites": [["Fe", "4e", 0, 0.0603, 0.25], ["H", "8f", 0.1696, 0.157, 0.1433], ["H", "8f", 0.2287, 0.3835, 0.6499], ["C", "8f", 0.0517, 0.4384, 0.8512], ["O", "8f", 0.0891, 0.3617, 0.4262], ["O", "8f", 0.0901, 0.2381, 0.9247], ["O", "8f", 0.1844, 0.0583, 0.2395]], "relaxed_in": "r²SCAN+U+rVV10 (U = 2.5 eV on Fe)", "starting_structure": "a measured one from the Crystallography Open Database"}, "values": {"conductivity_W_per_m_K": null}, "ground_state": {"method": "r²SCAN+U+rVV10", "program": "dft", "energy_above_hull_meV_per_atom": 40, "magnetic_order": "antiferromagnetic"}, "notes_on_the_results": {"notes": ["Those differ slightly, which adds to the error of any difference between the runs, and can by itself fail a check.", "The conductivity isn't settled, since the calculation gives its phonons a mean width of 22.5% of their frequencies, counting none as over 100%, which is too wide for the method, whose limit is 8%. That width may be the method's error, since the crystal has stiff bonds, with phonons up to 3537 cm⁻¹, and where such bonds swing, as in a molecular ion, this method can overstate four-phonon scattering. Without four-phonon scattering, whose calculated rates are unsure once they are so high, the mean width would be 5.8%. The fitted force constants give no imaginary phonon.", "Much of the heat would pass by tunnelling between modes, which this method overestimates in a crystal of weakly bound layers, chains or molecules. The solution itself came to 2.20 W/(m K), as a mean over directions. That and the figures below may be far off, and count as no values. In our tests, crystals that were too anharmonic mostly came out at 0.4 to 0.9 times their measured conductivities, but CuI at 4 times. The force constants were fitted to the forces in 36 randomly displaced supercells, with Born charges found by perturbation theory with PBEsol+U, on the crystal as relaxed in that, with a U of 3.5 eV on Fe.", "By direction, the solution came to 0.86 W/(m K) along a, 2.89 along b and 2.15 along c, and its principal values are 0.86, 2.86 and 2.89. The lowest lies 2° from a. The lowest isn't settled, since much of it is tunnelling between modes, which this method overestimates across weakly bound layers or chains. The middle principal value, 2.86, may be too high, since 73% of it is tunnelling between modes, which this method overestimates across weakly bound chains or molecules.", "The forces are those of the antiferromagnetic state that was calculated, at 0 K. Its spins or orbitals then have less symmetry than the crystal, so the fit averages the force constants over their domains, and misses the harmonic forces by 0.7%. Heat that the spins carry is left out, and so is their scattering of phonons. That scattering would lower the lattice's part, above all where the spins are disordered. In our test at 300 K, MnF₂, MnO and MnTe, and NiO and Fe₂O₃ with a U, came out at 0.7 to 1.4 times their measured conductivities, but Cr₂O₃ at 3.4 times.", "The heat capacity is 3.27 MJ/(m³ K). In displacements as large as classical thermal motion's, the cubic forces are 21% of the harmonic ones. The strongest bonds set that figure, which says little of a loosely held atom. Over all the modes, most of which carry little heat, the phonons' widths are on average 22.5% of their frequencies, and would be 5.8% without four-phonon scattering. Four-phonon collisions make 45% of the scattering of those that carry the heat.", "Half of the heat is carried by phonons below 71 cm⁻¹, and nine tenths below 191, in a spectrum that reaches 3537 and whose widest gap runs from 1744 to 3346. Half is carried by free paths of over 3.7 nm, in modes that hold 1.00% of the heat capacity. Half is carried by phonons that are faster than 3.0 km/s, and half by those that live longer than 1.1 ps. These medians follow whichever modes still carry the heat, so more scattering can raise them.", "By frequency, in steps of 50 cm⁻¹ from zero, the shares of the heat are 23, 53, 11, 5, 3 and 3%, with 3% above 300. By branch, counted from the lowest at each wavevector, the first 6 carry 10, 24, 24, 11, 6 and 4%, and the other 72 together 21%.", "These are the 8 modes with the largest shares of the heat on this mesh of 210 wavevectors, each with its number of equivalent wavevectors, its frequency, speed and lifetime, and their joint share: branch 2 at q = (1/3, 0, −1/5), ×2, 20 cm⁻¹, 2.9 km/s, 11 ps, 4.2%; branch 3 at q = (1/3, 1/7, −1/5), ×4, 70 cm⁻¹, 7.0 km/s, 1.1 ps, 3.8%; branch 3 at q = (0, 1/7, 0), ×2, 68 cm⁻¹, 7.7 km/s, 1.7 ps, 3.6%; branch 3 at q = (1/3, 1/7, 0), ×4, 72 cm⁻¹, 6.1 km/s, 1.2 ps, 2.9%; branch 3 at q = (1/3, 1/7, 1/5), ×4, 71 cm⁻¹, 5.2 km/s, 1.5 ps, 2.2%; branch 2 at q = (1/3, 1/7, 0), ×4, 52 cm⁻¹, 4.2 km/s, 1.9 ps, 2.1%; branch 2 at q = (0, 1/7, 1/5), ×4, 52 cm⁻¹, 4.1 km/s, 2.0 ps, 2.1%; branch 2 at q = (0, 1/7, 0), ×2, 21 cm⁻¹, 2.7 km/s, 8.2 ps, 2.0%. The modes nearest Γ also stand for the longer waves that the mesh misses, so their shares, and those of the lowest frequencies, depend on the mesh. The four-phonon rates are sampled at random, so the lifetime and share of a mode that is scattered mostly that way can be far off.", "It would be 38% higher without four-phonon scattering, the same with one isotope of each element, and the same by relaxation times. Tunnelling between modes gives 64% of it, or 1.4 W/(m K), which is left out of the shares of the heat above. Our own correction for the longest sound waves, which phono3py's mesh samples poorly, gives 5% of the conductivity. In grains of 100 nm, whose walls scatter every phonon, it is 2.15 W/(m K), or 98% as much. That includes 1.4 W/(m K) of tunnelling, which was calculated again with the walls' scattering added to the modes' widths. Of the heat in those grains, tunnelling aside, half is carried below 72 cm⁻¹ and nine tenths below 195, and the lowest three branches carry 56%. Tunnelling isn't calculated again for the mean values without four-phonon scattering and with one isotope of each element, but is held at 1.4 W/(m K).", "By the fitted force constants, the lowest optical mode at Γ is 68 cm⁻¹, moving the atoms mostly along b, with 42% of its kinetic energy on O (21% on O1 and 20% on O2), 41% on Fe and 16% on C; and the lowest mode of the waves that double the cell, at q = (0, 0, 1/2), is 44 cm⁻¹, moving the atoms mostly along b, with 48% of its kinetic energy on O (19% on O1 and 19% on O2), 37% on Fe and 14% on C. A mode can be low because its atoms are heavy, so these shares needn't show which atom is held most loosely.", "At 600 K its phonons are strongly damped. Heat then also shifts their frequencies, which is left out, and can change the value by a third or more. The widths and the four-phonon share may be too high, and the conductivity too low, since the crystal has stiff bonds, with phonons up to 3537 cm⁻¹, and where such bonds swing, as in a molecular ion, this method can overstate four-phonon scattering. Hydrogen's zero-point motion is large, and its effect on the force constants is left out. In our test, r²SCAN gave LiH 1.5 times its measured conductivity, and NaH 3 times a pressed pellet's.", "A separate calculation of its harmonic spectrum, by frozen waves, found no imaginary mode at its own wavevectors.", "The remaining notes are on the crystal's structure and ground state.", "Its volume ends 9% smaller and its cell's a ends 8% shorter than in the measured structure from which it began. The calculation leaves out thermal and zero-point expansion."]}, "run_times": {"this_property": ["Drawing of randomly displaced supercells: 7 s on 4 vCPUs (AMD EPYC).", "r²SCAN+U+rVV10 single point, 14 runs (spin-polarised): from 98 s (156 atoms, 4 k-points) to 13 min (260 atoms, 6 k-points) on 16 vCPUs (AMD EPYC), summing to 58 min.", "r²SCAN+U+rVV10 single point, 21 runs (spin-polarised): from 11 min (156 atoms, 4 k-points) to 97 min (260 atoms, 4 k-points) on 16 vCPUs (AMD EPYC), summing to 10 h.", "r²SCAN+U+rVV10 single point, 5 runs (spin-polarised): from 15 min (156 atoms, 4 k-points) to 34 min (260 atoms, 2 k-points) on 32 vCPUs (AMD EPYC), summing to 1.7 h.", "r²SCAN+U+rVV10 single point, with its SCF unconverged, 5 runs (spin-polarised): from 16 min (156 atoms, 4 k-points) to 36 min (208 atoms, 4 k-points) on 16 vCPUs (AMD EPYC), summing to 2.2 h.", "PBEsol+U single point, 2 runs (52 atoms, 20 k-points, spin-polarised): 14 s each on 16 vCPUs (AMD EPYC).", "PBEsol+U search for the lowest filling of the orbitals (52 atoms, 6 k-points, spin-polarised, light settings): 1.8 min on 4 vCPUs (AMD EPYC).", "PBEsol+U relaxation, 3 runs (52 atoms, spin-polarised): from 16 s (16 k-points, 2 steps) to 45 s (84 k-points, 2 steps) on 16 vCPUs (AMD EPYC), summing to 1.7 min.", "PBEsol+U single point with band energies, 2 runs (52 atoms, 84 k-points, spin-polarised): 45 s (bands at 29 k-points) and 67 s (bands at 107 k-points) on 16 vCPUs (AMD EPYC).", "PBEsol+U DFPT permittivity and Born charges with their ground state (52 atoms, 36 k-points, 144-point k-mesh for the field's response in a reduced basis, spin-polarised): 11 min on 32 vCPUs (AMD EPYC).", "phono3py and FourPhonon, phonon Boltzmann transport with three-phonon scattering and randomly sampled four-phonon processes, after a fit of force constants to given forces (26 atoms, 210 three-phonon q-points): 9.0 min on 16 vCPUs (AMD EPYC).", "Together these used 282 vCPU-hours."]}}